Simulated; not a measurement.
{"formula": "BaSrCuO3", "space_group": "C2/m", "property": "phonon spectrum", "method": {"name": "harmonic phonons by finite displacements in r²SCAN", "program": "The DFT code for the forces and phonopy 4.13 for the interpolation, with our own scripts for the force constants and sums", "known_error": "In our tests of r²SCAN on magnetic insulators, mostly with a U, the highest optical frequency at Γ, without any longitudinal shift, was typically 1% from the measured one and at worst 35% (17 crystals), and the entropy, which lacks the spins' part, up to 22% too low (4)."}, "notes": ["The force constants are from frozen waves at 8 distinct wavevectors, on a superlattice that is at least 8 Å across.", "Its magnetic state has less symmetry than its space group, as has any distortion that comes with it, which can split modes, and where it makes two kinds of one named point, the softer is listed.", "The LO–TO splitting is from Born charges and ε∞ found by perturbation theory with PBEsol+U, on the crystal as relaxed in PBEsol+U, with a U of 7 eV on Cu, so the longitudinal modes and the highest frequency are less sure than the rest.", "The optical frequencies at Γ are without the shift of the longitudinal modes.", "On a superlattice under 10 Å across the displacements may be off by 5% or more, since it has few of the long waves on which they rest.", "The sums over the modes are given whether or not the crystal survives to each temperature, and leave out anharmonicity, thermal expansion and the spins' part.", "An instability between the calculated wavevectors could be missed, as could a weak one to a uniform strain.", "The Debye temperature is that of a Debye spectrum with the same mean frequency, and can lie far from the usual one, which rests on the sound waves.", "The dispersion's lines are in the reciprocal axes of the conventional cell, and run from Γ up to the wave that doubles the primitive cell. A point with * is interpolated, which is least sure for the lowest branches, and can make a real mode imaginary. At ζ = 0 the longitudinal modes have their shift for that direction. On a superlattice under 10 Å across, a low mode with * can be off by half or more, as one was in our test of HfVGe. The moments make some equivalent directions unlike. Each line is only one of those, and its indices don't say which.", "Wavevectors q are in the reciprocal axes of the conventional cell.", "The remaining notes are on the crystal's structure and ground state.", "r²SCAN can choose the wrong magnetic order, or give one to a crystal that really has none."], "caution": "The crystal's structure or ground state is in some doubt; see the notes after the results.", "structure": {"cell": {"a": 13.33, "b": 4, "c": 7.347, "beta": 105.8}, "sites": [["Ba", "4i", 0.1452, 0, 0.0751], ["Sr", "4i", 0.1469, 0, 0.5707], ["Cu", "4i", 0.4992, 0, 0.7312], ["O", "4i", 0.0003, 0, 0.2686], ["O", "4i", 0.3474, 0, 0.6608], ["O", "4i", 0.3502, 0, 0.1903]], "relaxed_in": "r²SCAN", "starting_structure": "a calculated one from the Alexandria database"}, "values": {"has_imaginary_modes": false, "highest_frequency_cm-1": 544, "optical_frequencies_at_gamma_cm-1": [84, 95, 99, 103, 114, 118, 129, 137, 147, 158, 159, 182, 183, 187, 198, 198, 213, 288, 297, 310, 314, 322, 325, 334, 370, 380, 397, 437, 456, 457, 460, 461, 476], "highest_longitudinal_frequency_at_gamma_cm-1": 543, "frequencies_at_zone_boundary_cm-1": {"q = (1, 0, 0)": [57, 67, 72, 74, 98, 103, 103, 108, 125, 125, 137, 145, 148, 162, 169, 178, 188, 201, 201, 225, 289, 293, 309, 316, 324, 325, 333, 370, 379, 397, 447, 456, 457, 470, 514, 527], "q = (0, 0, 1/2)": [58, 61, 62, 65, 89, 102, 109, 116, 119, 134, 143, 144, 157, 158, 181, 188, 194, 201, 248, 259, 273, 276, 307, 312, 325, 325, 379, 380, 396, 401, 440, 455, 458, 465, 475, 481], "q = (1, 0, 1/2)": [70, 72, 80, 82, 93, 98, 105, 111, 133, 139, 144, 153, 154, 159, 169, 174, 187, 196, 253, 266, 278, 279, 307, 309, 324, 328, 342, 353, 387, 389, 455, 459, 466, 474, 495, 509], "q = (1/2, 1/2, 0)": [78, 92, 93, 103, 108, 121, 125, 134, 148, 154, 155, 157, 158, 171, 201, 212, 218, 230, 232, 242, 246, 255, 257, 272, 283, 288, 308, 326, 339, 390, 394, 437, 452, 453, 479, 481], "q = (1/2, 1/2, 1/2)": [91, 100, 102, 107, 116, 118, 127, 132, 139, 148, 152, 152, 159, 167, 202, 208, 210, 235, 238, 240, 245, 256, 266, 268, 288, 292, 305, 308, 374, 377, 416, 418, 456, 459, 470, 471]}, "dispersion_cm-1": {"(ζ, 0, 0)": {"ζ = 0": [0, 0, 0, 84, 95, 99, 103, 116, 118, 129, 137, 147, 158, 159, 182, 187, 191, 198, 213, 227, 288, 297, 310, 314, 323, 325, 334, 370, 380, 410, 445, 456, 457, 461, 476, 544], "ζ = 1/2*": [32, 40, 70, 82, 91, 96, 108, 112, 114, 127, 137, 146, 155, 161, 174, 179, 195, 201, 214, 220, 289, 295, 310, 315, 323, 323, 333, 370, 378, 402, 456, 456, 457, 464, 487, 540], "ζ = 1": [57, 67, 72, 74, 98, 103, 103, 108, 125, 125, 137, 145, 148, 162, 169, 178, 188, 201, 201, 225, 289, 293, 309, 316, 324, 325, 333, 370, 379, 397, 447, 456, 457, 470, 514, 527]}, "(0, ζ, 0)": {"ζ = 0": [0, 0, 0, 84, 96, 99, 103, 114, 118, 129, 137, 147, 158, 174, 182, 183, 187, 198, 198, 213, 288, 297, 310, 322, 325, 334, 363, 370, 380, 397, 437, 457, 460, 461, 476, 480], "ζ = 1/2*": [79, 92, 93, 104, 114, 114, 125, 141, 147, 148, 154, 156, 160, 171, 200, 212, 218, 232, 237, 244, 246, 248, 256, 272, 286, 303, 305, 312, 338, 390, 403, 431, 452, 452, 472, 489], "ζ = 1": [57, 67, 72, 74, 98, 103, 103, 108, 125, 125, 137, 145, 148, 162, 169, 178, 188, 201, 201, 225, 289, 293, 309, 316, 324, 325, 333, 370, 379, 397, 447, 456, 457, 470, 514, 527]}, "(0, 0, ζ)": {"ζ = 0": [0, 0, 0, 84, 95, 99, 103, 114, 118, 129, 137, 158, 159, 177, 182, 184, 187, 198, 201, 232, 288, 297, 314, 323, 324, 334, 370, 380, 385, 414, 442, 456, 457, 461, 476, 477], "ζ = 1/4*": [32, 33, 59, 81, 87, 90, 106, 119, 123, 132, 140, 150, 159, 166, 179, 191, 194, 201, 215, 239, 283, 301, 307, 316, 320, 331, 375, 383, 385, 409, 441, 455, 458, 463, 475, 479], "ζ = 1/2": [58, 61, 62, 65, 89, 102, 109, 116, 119, 134, 143, 144, 157, 158, 181, 188, 194, 201, 248, 259, 273, 276, 307, 312, 325, 325, 379, 380, 396, 401, 440, 455, 458, 465, 475, 481]}}, "density_of_states": {"bin_width_cm-1": 40, "percent_of_modes": [0, 4, 15, 16, 11, 7, 8, 9, 6, 7, 4, 8, 3, 0]}, "mean_frequency_cm-1": 245, "mean_frequency_by_element_cm-1": {"Ba": 111, "Sr": 145, "Cu": 213, "O": 334}, "debye_temperature_of_the_mean_frequency_K": 471, "widest_gap_cm-1": 0, "zero_point_energy_meV_per_atom": 45.7, "vibrational_free_energy_meV_per_atom": {"50 K": 45, "100 K": 43, "200 K": 30, "298 K": 7, "600 K": -103, "1000 K": -307}, "vibrational_entropy_J_per_K_mol_atoms": {"50 K": 2.0, "100 K": 7.4, "200 K": 18.1, "298 K": 26.3, "600 K": 42.4, "1000 K": 54.9}, "isochoric_heat_capacity_J_per_K_mol_atoms": {"50 K": 4.6, "100 K": 11.5, "200 K": 18.9, "298 K": 21.8, "600 K": 24.1, "1000 K": 24.6}, "isochoric_specific_heat_at_298_K_J_per_g_K": 0.388, "mean_on_site_force_constant_N_per_m": {"Ba": 115, "Sr": 121, "Cu": 211, "O": 115}, "rms_displacement_along_one_axis_at_298_K_Å": {"Ba": 0.079, "Sr": 0.077, "Cu": 0.073, "O": 0.089}, "rms_displacement_along_one_axis_at_0_K_Å": {"Ba": 0.035, "Sr": 0.039, "Cu": 0.039, "O": 0.06}, "rms_displacement_by_axis_at_298_K_Å": {"Ba": {"a": 0.075, "b": 0.081, "c": 0.08}, "Sr": {"a": 0.074, "b": 0.08, "c": 0.079}, "Cu": {"a": 0.068, "b": 0.068, "c": 0.084}, "O": {"a": 0.081, "b": 0.085, "c": 0.103}}}, "ground_state": {"method": "r²SCAN", "program": "dft", "energy_above_hull_meV_per_atom": 7, "magnetic_order": "antiferromagnetic"}, "notes_on_the_results": {"notes": ["The zone's boundary is listed only where a wave doubles the cell. The softest mode there has 41% of its kinetic energy on Ba, 23% on Cu, 21% on Sr and 14% on O, and moves the atoms mostly along c.", "The spectrum has no gap wider than 6 cm⁻¹.", "The forces are those of its calculated antiferromagnetic order at 0 K.", "The remaining notes are on the crystal's structure and ground state.", "Without a U, the gap in r²SCAN of a compound with moments on an open d shell can be several times too narrow."]}, "run_times": {"this_property": ["r²SCAN single point, 163 runs (spin-polarised): from 18 s (24 atoms, 64 k-points) to 63 s (48 atoms, 32 k-points) on 16 vCPUs, summing to 1.8 h.", "PBEsol+U single point, 3 runs (24 atoms, spin-polarised): from 11 s (36 k-points) to 23 s (120 k-points) on 16 vCPUs, summing to 48 s.", "PBEsol+U single point, 2 runs (24 atoms, 18 k-points, spin-polarised, light settings): 15 to 16 s each on 4 vCPUs (AMD EPYC).", "PBEsol+U search for the lowest filling of the orbitals, 2 runs (24 atoms, 12 k-points, spin-polarised, light settings): 19 to 35 s each on 4 vCPUs (AMD EPYC).", "PBEsol+U relaxation (24 atoms, 36 k-points, spin-polarised, 5 steps): 29 s on 16 vCPUs (AMD EPYC).", "PBEsol+U single point with band energies, 2 runs (24 atoms, 120 k-points, spin-polarised): 35 s (bands at 69 k-points) and 59 s (bands at 78 k-points) on 16 vCPUs (AMD EPYC).", "PBEsol+U DFPT permittivity and Born charges with their ground state (24 atoms, 72 k-points, further k-points of its own for the field's response, spin-polarised): 2.9 min on 16 vCPUs (AMD EPYC).", "phonopy, phonon spectrum and thermal properties from given force constants (12 atoms): 6 s on 4 vCPUs (AMD EPYC).", "phonopy, phonon density of states from given force constants (12 atoms): 3 s on 4 vCPUs (AMD EPYC).", "phonopy, phonon dispersion from given force constants (12 atoms): 2 s on 4 vCPUs (AMD EPYC).", "Together these used 30 vCPU-hours."]}}